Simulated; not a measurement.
{"title": "an adsorbed MoO₂ taking F from the terrace, and leaving as MoO₂F, on Mo(110) with 4 F on the cell's terrace", "sort": "a metal adatom's uptake of a ligand, and its desorption", "process": "chemical etching, by neutral molecules or atoms in a vacuum, with no ions, light or solvent", "equation": "*MoO₂ + *F → MoO₂F(g)", "notation": "A star marks an atom or group that is bound to the metal, and (g) one molecule in the gas. The adatom is written with every ligand that touches it, whether or not that also touches the terrace.", "surface": "Mo(110), with one Mo adatom as *MoO₂, and 4 further F on the terrace in each cell (3.6 per nm²). A learned potential relaxed 240 arrangements, and DFT 3 of the lowest that have just those ligands on the adatom, a further F near it and a whole terrace. The lowest that kept those ligands and the terrace in DFT began the search for paths. But the energies count from a form that r²SCAN+rVV10 puts about 0.24 eV lower. It came from a later check, which compared the minima that DFT had already met with any new ones that a learned potential proposed and DFT relaxed, with the further F at any distance. Another may be lower still.", "series": [{"series": "A metal's adatom takes a ligand from the terrace and desorbs (the element that it takes: F; the atoms of that element that it already has: 0; its other ligands, which are O atoms: 2; the atoms of that element on the cell's terrace: 4)", "what_changes": "the metal and its face", "here": "Mo on Mo(110)"}, {"series": "A metal's adatom takes a ligand from the terrace and desorbs (the metal and its face: Mo on Mo(110); the atoms of that element that it already has: 0; its other ligands, which are O atoms: 2; the atoms of that element on the cell's terrace: 4)", "what_changes": "the element that it takes", "here": "F"}, {"series": "A metal's adatom takes a ligand from the terrace and desorbs (the metal and its face: Mo on Mo(110); the element that it takes: F; its other ligands, which are O atoms: 2; the atoms of that element on the cell's terrace: 4)", "what_changes": "the atoms of that element that it already has", "here": 0}, {"series": "A metal's adatom takes a ligand from the terrace and desorbs (the metal and its face: Mo on Mo(110); the element that it takes: F; the atoms of that element that it already has: 0; the atoms of that element on the cell's terrace: 4)", "what_changes": "its other ligands, which are O atoms", "here": 2}, {"series": "A metal's adatom takes a ligand from the terrace and desorbs (the metal and its face: Mo on Mo(110); the element that it takes: F; the atoms of that element that it already has: 0; its other ligands, which are O atoms: 2)", "what_changes": "the atoms of that element on the cell's terrace", "here": 4}], "method": {"slab": "The slab was cut from the bulk crystal, with 4 atomic layers. The lowest 2 are held at the bulk's places. For this record DFT relaxed all but the 32 held atoms of the slab's 71 (Mo₆₅O₂F₄), in a periodic cell of 10.89 by 10.89 Å at 109° (1.12 nm²) that is 22.5 Å high.", "dft": "Plane-wave PAW DFT, with a cutoff of 570 eV (around which the plane waves fade out), a 3×3 mesh of k-points centred on Γ, Gaussian smearing of 0.2 eV and a dipole correction. Each gas is one molecule in a box, at the same cutoff. Structures were converged on r²SCAN+rVV10's own forces, to 0.03 eV/Å unless a doubt says otherwise, by our optimiser, in which a learned potential only chooses the next point. Each energy is then a single point with a search for lower electronic states, magnetic ones included. The values in rev-vdW-DF2 and RPBE are such single points on r²SCAN+rVV10's structures, and not those methods' own minima or saddles. RPBE has no dispersion term, so can put a state that dispersion binds, as it does a large adsorbed molecule, far too high.", "search": "Paths were searched with the potential PET-MAD (PET-MAD-S 1.6, learned from r²SCAN without spin), with D3(BJ) added. From 2 choices of reacting atoms it relaxed 377 poses with the bonds half made, tried to climb from 1 of them to saddles, and drove the bonds from 40 other starts, and found 35 paths, repeats included. The choices were of these sorts: with F pulled along the terrace; with F pulled off the terrace. 4 of the lowest paths were then tried in DFT. Each saddle has a negative curvature in DFT, and was followed down on both sides. A lower path, or another reaction altogether, may exist. Beside those counts, a second search from 40 new starts, with another learned potential, offered DFT no further path. A further search with the first potential set a terrace's F down all around the group, and pulled it in from 8 places where it came to rest. That gave no path, or none that looked clearly better, for DFT to follow. The path from those searches leaves out a move of over 1 Å on the terrace. So a learned potential tried 266 hops, turns and uptakes, in search of a whole route, with any minima that the terrace's symmetry or an exchange of like atoms relates taken as one. DFT sized 1 route, by a few steps of relaxation at new minima, and across the proposed modes of new saddles. The record gives the best that DFT then followed, with each saddle converged and followed down on both sides. Not every saddle's vibrations were calculated, and at those without, only a few directions were tested for a second negative curvature.", "zero_point_terms": "They are harmonic, from the vibrations of 8 atoms at and around the reacting bonds, with all the others held.", "warnings": "The optimiser's points go through the program's interface for dynamics, which can warn of a trajectory's energy whenever the search jumps to an unrelated structure. A real change of electronic state at a given structure shows against its single point, and is then listed as a doubt."}, "known_errors": ["This sort of step hasn't been checked against measurements. In a related check of 14 measured bonds of H, O, Cl and I atoms to metals, r²SCAN+rVV10 overbound by a mean 12% (28% in the four with a halogen), where RPBE erred by 5%.", "In 25 such steps whose site and path were searched again, from other seeds and harder, the barrier moved by a mean 0.09 eV (16%). It fell by 0.1 to 0.2 eV in four, and rose by 0.1 to 0.5 eV in six. ", "Energies are electronic ones, extrapolated to no smearing, with no zero-point, thermal or entropy terms and no spin–orbit coupling. They hold for this slab and coverage, and the slab's size wasn't varied for this case.", "The adatom stands for one that a step edge, an ion or earlier etching has supplied, and the cost of making it isn't included. Real metals often etch through a thicker reacted layer, or as dimers and trimers, which weren't calculated."], "doubts": ["The leaving molecule has an open shell, for which semilocal DFT without spin–orbit coupling is less sure. That bears only on the energies to the gas."], "reacting_bonds": {"mechanism_searched": "The adatom binds one more F, which may also stay bound to the terrace. The path ends at the adsorbed MoO₂F, if that has a minimum, and the desorption is then given only as an energy.", "bonds_to_form": ["Mo65–F68"], "bonds_free_to_break_or_stay": ["Mo49–F68", "Mo50–F68"]}, "outcome": "4 saddles were found on the path. The step's largest rise is from the surface before the step to the products apart. At the path's end the new ligand is clear of the terrace.", "values": [{"quantity": "barrier", "definition": "The energy of saddle 4 less that of the surface before the step. It's the path's largest rise from a minimum to a later saddle.", "eV": {"r²SCAN+rVV10": 0.77, "rev-vdW-DF2": 0.67, "RPBE": 0.57}, "agreement": "The slab's 2 methods with dispersion span 0.10 eV, or 13% of r²SCAN+rVV10's value.", "zero_point_term_to_add_eV": {"r²SCAN+rVV10": -0.02}}, {"quantity": "reverse barrier", "definition": "The energy of saddle 4 less that of the path's end. It's the largest such rise on the way back from the path's end, from a minimum that has the new bond, and before any clearly lower one that lacks it.", "eV": {"r²SCAN+rVV10": 0.66, "rev-vdW-DF2": 0.67, "RPBE": 0.81}, "agreement": "The slab's 2 methods with dispersion span 0.01 eV, or 2% of r²SCAN+rVV10's value.", "zero_point_term_to_add_eV": {"r²SCAN+rVV10": -0.01}}, {"quantity": "largest rise", "definition": "Each method's own largest rise from one state to a later one, between the reactants and the products, among the states that it calculated. In r²SCAN+rVV10 it's from the surface before the step to the products apart.", "eV": {"r²SCAN+rVV10": 5.92, "rev-vdW-DF2": 5.37, "RPBE": 3.82}, "agreement": "The slab's 2 methods with dispersion span 0.55 eV, or 9% of r²SCAN+rVV10's value.", "zero_point_term_to_add_eV": {"r²SCAN+rVV10": -0.02}}, {"quantity": "reaction energy", "definition": "The energy of the products apart less that of the surface before the step. It's negative where the step releases energy. The surface after is the lowest of 3 relaxed forms.", "eV": {"r²SCAN+rVV10": 5.92, "rev-vdW-DF2": 5.37, "RPBE": 3.58}, "agreement": "The slab's 2 methods with dispersion agree on the sign, and span 0.55 eV, or 9% of r²SCAN+rVV10's value. RPBE, without dispersion, has the same sign as r²SCAN+rVV10.", "zero_point_term_to_add_eV": {"r²SCAN+rVV10": -0.02}}, {"quantity": "reaction energy before anything leaves", "definition": "The energy of the path's end less that of the surface before the step. The path's end may not be the adsorbed product's lowest form.", "eV": {"r²SCAN+rVV10": 0.11, "rev-vdW-DF2": 0.0, "RPBE": -0.23}, "agreement": "The slab's 2 methods with dispersion span 0.11 eV, or 100% of r²SCAN+rVV10's value. RPBE, without dispersion, has the opposite sign to r²SCAN+rVV10.", "zero_point_term_to_add_eV": {"r²SCAN+rVV10": -0.01}}, {"quantity": "desorption energy of what leaves", "definition": "The energy of the products apart less that of the path's end. It includes the surface's relaxation afterwards, and no barrier to it was searched for. The path's end may not be the adsorbed product's lowest form.", "eV": {"r²SCAN+rVV10": 5.82, "rev-vdW-DF2": 5.37, "RPBE": 3.82}, "agreement": "The slab's 2 methods with dispersion agree on the sign, and span 0.45 eV, or 8% of r²SCAN+rVV10's value. RPBE, without dispersion, has the same sign as r²SCAN+rVV10.", "zero_point_term_to_add_eV": {"r²SCAN+rVV10": 0.0}}], "rate_constants": {"about": "log₁₀ of rates in s⁻¹ over one saddle at one site, by harmonic transition-state theory. Each takes its method's energies, and r²SCAN+rVV10's quantum vibrations of the atoms that the zero-point terms cover, with those under 50 cm⁻¹ raised to that. The spread is that of the methods with dispersion. It isn't the whole error, since tunnelling, other paths, anharmonic motion and the other atoms' entropy are left out. None is given where a barrier is too low for the theory, or from a molecule that the method binds by under 3kT. They haven't been checked against measurements, and aren't rates of growth or etching.", "tables": [{"of": "From the surface before the step over saddle 4. The products lie above this saddle, so the whole step can be far slower.", "rates": [{"celsius": 25, "log10_per_second": {"r²SCAN+rVV10": 0.1, "rev-vdW-DF2": 1.7, "RPBE": 3.3}, "spread_in_decades": 1.6}, {"celsius": 250, "log10_per_second": {"r²SCAN+rVV10": 5.6, "rev-vdW-DF2": 6.6, "RPBE": 7.4}, "spread_in_decades": 1.0}, {"celsius": 600, "log10_per_second": {"r²SCAN+rVV10": 8.6, "rev-vdW-DF2": 9.1, "RPBE": 9.7}, "spread_in_decades": 0.5}]}, {"of": "Backwards from the path's end over saddle 4.", "rates": [{"celsius": 25, "log10_per_second": {"r²SCAN+rVV10": 0.8, "rev-vdW-DF2": 0.7, "RPBE": -1.7}, "spread_in_decades": 0.1}, {"celsius": 250, "log10_per_second": {"r²SCAN+rVV10": 5.6, "rev-vdW-DF2": 5.5, "RPBE": 4.2}, "spread_in_decades": 0.1}, {"celsius": 600, "log10_per_second": {"r²SCAN+rVV10": 8.1, "rev-vdW-DF2": 8.1, "RPBE": 7.3}, "spread_in_decades": 0.0}]}]}, "notes": ["In the surface after the step the other adsorbed F atoms are in the lowest arrangement that was relaxed for this record, so the energies to the gas include their rearranging.", "A separate search found no form of the adsorbed product that lies more than 0.05 eV below the path's end in r²SCAN+rVV10."], "states": {"about": "All of these are r²SCAN+rVV10's, unless a key names another method. An atom's number is its place in the cell, and a bonded neighbour is any atom within about 1.3 times the sum of the covalent radii, which at a saddle can be a mere contact. Energies count from the surface before the step, with any arriving gas far away. An imaginary wavenumber is from DFT's curvature along a direction that the optimiser's model gave, so its size is a lower limit. Atoms' moments are Hirshfeld's. Where a molecule has no bound empty level, its LUMO is a state of its box. A d band's centre is taken from 10 eV below the Fermi level to 5 eV above. The dipole is the whole cell's, and is positive where its positive end is on top.", "in_order": [{"state": "the surface before the step", "is": "a minimum", "energy_eV": 0.0, "lengths_Å": {"Mo65–F68": 4.92, "Mo49–F68": 4.51, "Mo50–F68": 5.01}, "bonded_neighbours_Å": {"Mo49": "O67 2.14, 11 Mo at 2.62 to 3.18", "Mo50": "10 Mo at 2.61 to 3.22", "Mo65": "O66 2.14, O67 2.17, Mo52 2.39, Mo53 2.42, Mo49 2.76, Mo56 2.80", "F68": "Mo57 2.16, Mo61 2.26, Mo60 2.28"}, "bader_charges_e": {"Mo49": 0.3, "Mo50": -0.05, "Mo65": 0.49, "F68": -0.74}, "work_function_eV": 4.3, "d_band_centres_from_the_fermi_level_eV": {"Mo49": -0.38, "Mo50": -0.39, "Mo65": -0.21}, "dipole_e_Å": 0.31}, {"state": "the path's start", "is": "a minimum", "energy_eV": 0.0, "lengths_Å": {"Mo65–F68": 4.92, "Mo49–F68": 4.51, "Mo50–F68": 5.01}}, {"state": "saddle 1", "is": "a saddle", "energy_eV": 0.24, "lengths_Å": {"Mo65–F68": 5.41, "Mo49–F68": 4.06, "Mo50–F68": 4.9}, "angles_deg": {"Mo49–F68–Mo65": 30, "Mo50–F68–Mo65": 57}, "imaginary_wavenumber_per_cm": 161, "bonded_neighbours_Å": {"Mo49": "O67 2.14, 11 Mo at 2.63 to 3.17", "Mo50": "10 Mo at 2.61 to 3.20", "Mo65": "O66 2.16, O67 2.17, Mo52 2.39, Mo53 2.40, Mo49 2.77, Mo56 2.79", "F68": "Mo61 2.20, Mo60 2.21"}, "bader_charges_e": {"Mo49": 0.31, "Mo50": -0.05, "Mo65": 0.48, "F68": -0.75}, "work_function_eV": 4.29, "dipole_e_Å": 0.32, "other_bonds_since_the_reactants": "Mo57–F68 parted"}, {"state": "intermediate 1", "is": "a minimum", "energy_eV": 0.06, "lengths_Å": {"Mo65–F68": 4.9, "Mo49–F68": 3.72, "Mo50–F68": 4.87}, "other_bonds_since_the_reactants": "Mo64–F68 formed, and Mo57–F68 parted"}, {"state": "saddle 2", "is": "a saddle", "energy_eV": 0.48, "lengths_Å": {"Mo65–F68": 4.14, "Mo49–F68": 2.75, "Mo50–F68": 3.43}, "angles_deg": {"Mo49–F68–Mo65": 41, "Mo50–F68–Mo65": 82}, "imaginary_wavenumber_per_cm": 107, "bonded_neighbours_Å": {"Mo49": "O67 2.14, 11 Mo at 2.68 to 3.18", "Mo50": "10 Mo at 2.61 to 3.17", "Mo65": "O66 2.16, O67 2.18, Mo53 2.41, Mo52 2.41, Mo56 2.75, Mo49 2.76", "F68": "Mo61 1.95"}, "bader_charges_e": {"Mo49": 0.4, "Mo50": -0.05, "Mo65": 0.5, "F68": -0.7}, "work_function_eV": 4.46, "dipole_e_Å": 0.21, "other_bonds_since_the_reactants": "Mo57–F68 and Mo60–F68 parted"}, {"state": "intermediate 2", "is": "a minimum", "energy_eV": 0.23, "lengths_Å": {"Mo65–F68": 3.81, "Mo49–F68": 2.14, "Mo50–F68": 2.27}, "other_bonds_since_the_reactants": "Mo57–F68 and Mo60–F68 parted"}, {"state": "saddle 3", "is": "a saddle", "energy_eV": 0.26, "lengths_Å": {"Mo65–F68": 3.68, "Mo49–F68": 2.14, "Mo50–F68": 2.15}, "angles_deg": {"Mo49–F68–Mo65": 47, "Mo50–F68–Mo65": 115}, "imaginary_wavenumber_per_cm": 80, "bonded_neighbours_Å": {"Mo49": "F68 2.14, O67 2.15, 11 Mo at 2.65 to 3.22", "Mo50": "F68 2.15, 10 Mo at 2.62 to 3.22", "Mo65": "O66 2.16, O67 2.20, Mo52 2.40, Mo53 2.43, Mo49 2.72, Mo56 2.75", "F68": "Mo49 2.14, Mo50 2.15"}, "bader_charges_e": {"Mo49": 0.58, "Mo50": 0.21, "Mo65": 0.49, "F68": -0.74}, "work_function_eV": 4.34, "dipole_e_Å": 0.28, "other_bonds_since_the_reactants": "Mo57–F68, Mo60–F68 and Mo61–F68 parted"}, {"state": "intermediate 3", "is": "a minimum", "energy_eV": 0.23, "lengths_Å": {"Mo65–F68": 3.53, "Mo49–F68": 2.17, "Mo50–F68": 2.1}, "other_bonds_since_the_reactants": "Mo57–F68, Mo60–F68 and Mo61–F68 parted"}, {"state": "saddle 4", "is": "a saddle", "energy_eV": 0.77, "lengths_Å": {"Mo65–F68": 2.57, "Mo49–F68": 2.07, "Mo50–F68": 2.92}, "angles_deg": {"Mo49–F68–Mo65": 67, "Mo50–F68–Mo65": 124}, "imaginary_wavenumber_per_cm": 141, "bonded_neighbours_Å": {"Mo49": "F68 2.07, O67 2.16, 11 Mo at 2.60 to 3.20", "Mo50": "10 Mo at 2.63 to 3.19", "Mo65": "O66 2.17, O67 2.18, Mo52 2.41, Mo53 2.42, Mo49 2.60, Mo56 2.90", "F68": "Mo49 2.07"}, "bader_charges_e": {"Mo49": 0.66, "Mo50": 0.03, "Mo65": 0.66, "F68": -0.74}, "work_function_eV": 4.52, "dipole_e_Å": 0.18, "other_bonds_since_the_reactants": "Mo57–F68, Mo60–F68 and Mo61–F68 parted"}, {"state": "the path's end", "is": "a minimum", "energy_eV": 0.11, "lengths_Å": {"Mo65–F68": 1.89, "Mo49–F68": 4.06, "Mo50–F68": 5.7}, "bonded_neighbours_Å": {"Mo49": "O67 2.11, 11 Mo at 2.63 to 3.18", "Mo50": "10 Mo at 2.60 to 3.21", "Mo65": "F68 1.89, O66 2.12, O67 2.21, Mo53 2.48, Mo52 2.48, Mo49 2.77, Mo56 2.85", "F68": "Mo65 1.89"}, "bader_charges_e": {"Mo49": 0.34, "Mo50": -0.07, "Mo65": 1.07, "F68": -0.65}, "work_function_eV": 5.25, "dipole_e_Å": -0.27, "other_bonds_since_the_reactants": "Mo57–F68, Mo60–F68 and Mo61–F68 parted"}, {"state": "the surface after the step", "is": "a minimum", "bonded_neighbours_Å": {"Mo49": "10 Mo at 2.64 to 3.14", "Mo50": "10 Mo at 2.66 to 3.14"}, "bader_charges_e": {"Mo49": -0.02, "Mo50": -0.07}, "work_function_eV": 4.74, "dipole_e_Å": 0.06}, {"state": "the leaving gas", "is": "a molecule of MoO₂F", "lengths_Å": {"Mo65–F68": 1.86}, "bonded_neighbours_Å": {"Mo65": "O67 1.68, O66 1.68, F68 1.86", "F68": "Mo65 1.86"}, "bader_charges_e": {"Mo65": 2.24, "F68": -0.64}, "moments_muB": {"molecule": 1.0, "Mo65": 0.95}, "homo_lumo_gap_eV": {"r²SCAN+rVV10": 2.2}}]}, "structures": {"about": "Positions in Å of the reacting groups and the atoms that hold them, with the vacuum along +z. The minima and saddles are r²SCAN+rVV10's. The slab is periodic in its plane, so two bonded atoms may be printed a cell apart.", "the path's start": "Mo49 3.61 5.10 12.70; Mo50 2.77 7.58 12.57; Mo52 4.59 2.47 12.57; Mo53 6.32 5.22 12.59; Mo56 7.29 2.55 12.69; Mo57 8.98 5.16 12.74; Mo60 10.18 2.51 12.61; Mo61 0.79 5.22 12.65; Mo64 1.94 2.53 12.70; Mo65 5.42 3.83 14.34; O66 7.51 4.21 14.01; O67 3.32 3.43 14.01; F68 -0.57 4.20 14.14", "saddle 1": "Mo49 3.63 5.12 12.70; Mo50 2.78 7.60 12.57; Mo52 4.58 2.49 12.58; Mo53 6.33 5.22 12.59; Mo56 7.30 2.55 12.70; Mo57 8.98 5.16 12.77; Mo60 10.13 2.49 12.59; Mo61 0.79 5.25 12.62; Mo64 1.92 2.54 12.73; Mo65 5.45 3.84 14.35; O66 7.55 4.22 14.03; O67 3.34 3.45 14.01; F68 0.04 3.84 14.14", "saddle 2": "Mo49 3.64 5.10 12.74; Mo50 2.81 7.64 12.54; Mo52 4.59 2.45 12.54; Mo53 6.33 5.24 12.59; Mo56 7.30 2.56 12.69; Mo57 9.03 5.11 12.72; Mo60 10.11 2.51 12.56; Mo61 0.79 5.24 12.77; Mo64 1.90 2.55 12.70; Mo65 5.48 3.81 14.34; O66 7.57 4.24 14.00; O67 3.38 3.37 13.97; F68 1.57 5.15 14.55", "saddle 3": "Mo49 3.69 5.10 12.74; Mo50 2.74 7.60 12.62; Mo52 4.57 2.47 12.56; Mo53 6.33 5.24 12.59; Mo56 7.29 2.56 12.69; Mo57 9.01 5.12 12.74; Mo60 10.12 2.50 12.58; Mo61 0.76 5.20 12.58; Mo64 1.89 2.56 12.72; Mo65 5.47 3.80 14.34; O66 7.56 4.23 14.01; O67 3.34 3.39 14.00; F68 2.70 6.21 14.27", "saddle 4": "Mo49 3.66 5.15 12.77; Mo50 2.76 7.64 12.58; Mo52 4.60 2.50 12.58; Mo53 6.35 5.25 12.55; Mo56 7.31 2.56 12.71; Mo57 9.00 5.12 12.75; Mo60 10.12 2.52 12.58; Mo61 0.79 5.20 12.56; Mo64 1.88 2.57 12.70; Mo65 5.36 3.96 14.34; O66 7.49 4.26 14.02; O67 3.29 3.39 13.97; F68 3.68 5.87 14.71", "the path's end": "Mo49 3.65 5.11 12.71; Mo50 2.78 7.59 12.57; Mo52 4.60 2.48 12.55; Mo53 6.32 5.25 12.55; Mo56 7.29 2.55 12.69; Mo57 9.01 5.12 12.75; Mo60 10.12 2.52 12.57; Mo61 0.79 5.20 12.57; Mo64 1.88 2.57 12.72; Mo65 5.45 3.88 14.42; O66 7.50 4.24 13.99; O67 3.33 3.43 13.96; F68 5.23 4.03 16.29"}, "run_times": ["search for an adatom's site with the learned potential PET-MAD and D3(BJ), 2 runs (71 atoms): 682 to 730 s each on 16 vCPUs (AMD EPYC).", "r²SCAN+rVV10 relaxation, with the learned potential PET-MAD choosing the steps, 13 runs (67 to 71 atoms): 163 to 667 s each on 16 vCPUs (AMD EPYC, AMD EPYC 9755, Intel Xeon).", "r²SCAN+rVV10 single point, with a search for lower electronic states, 23 runs (67 to 71 atoms): 581 to 1,447 s each on 16 vCPUs (AMD EPYC, AMD EPYC 9755, Intel Xeon).", "r²SCAN+rVV10 relaxations of a molecule in the DFT code, from several shapes and spins (4 atoms): 752 s on 8 vCPUs (Intel Xeon).", "starts for a second search with the learned potential PET-MAD and D3(BJ), 2 runs (71 atoms): 256 to 290 s each on 8 vCPUs (AMD EPYC, Intel Xeon).", "searches for saddles and their ends with a learned potential, and not DFT, 7 runs (71 atoms): 62 to 120 s each on one shared H100.", "search for the step's paths with the learned potential PET-MAD and D3(BJ), 2 runs (71 atoms): 1,827 to 2,263 s each on 16 vCPUs (AMD EPYC).", "r²SCAN+rVV10 search for saddles and their ends in the DFT code, with the learned potential PET-MAD choosing the steps, 2 runs (71 atoms): 5,455 to 7,366 s each on 16 vCPUs (AMD EPYC 9755, Intel Xeon).", "relaxations with the learned potential PET-MAD and D3(BJ) (67 atoms): 397 s on 8 vCPUs (AMD EPYC).", "r²SCAN+rVV10 relaxation of a molecule in the DFT code, with the learned potential PET-MAD choosing the steps, 2 runs (4 atoms): 68 to 90 s each on 8 vCPUs (AMD EPYC, Intel Xeon).", "r²SCAN+rVV10 single point of a molecule in the DFT code, with a search for lower electronic states, 2 runs (4 atoms): 29 to 45 s each on 8 vCPUs (AMD EPYC).", "rev-vdW-DF2 single point of a molecule in the DFT code, with a search for lower electronic states (4 atoms): 34 s on 8 vCPUs (AMD EPYC).", "RPBE single point of a molecule in the DFT code, with a search for lower electronic states (4 atoms): 20 s on 8 vCPUs (AMD EPYC).", "rev-vdW-DF2 single point, with a search for lower electronic states, 2 runs (71 atoms): 606 to 749 s each on 16 vCPUs (AMD EPYC 9755).", "RPBE single point, with a search for lower electronic states, 2 runs (71 atoms): 556 to 691 s each on 16 vCPUs (AMD EPYC 9755).", "rev-vdW-DF2 single points on 3 structures in the DFT code, with a search for lower electronic states (71 atoms): 1,178 s on 16 vCPUs (Intel Xeon).", "RPBE single points on 3 structures in the DFT code, with a search for lower electronic states (71 atoms): 1,703 s on 16 vCPUs (Intel Xeon).", "r²SCAN+rVV10 force constants by finite differences in the DFT code, 6 runs (67 to 71 atoms): 1,196 to 3,736 s each on 16 vCPUs (AMD EPYC, AMD EPYC 9755, Intel Xeon).", "r²SCAN+rVV10 force constants by finite differences in the DFT code (4 atoms): 234 s on 8 vCPUs (AMD EPYC).", "search for paths from an adatom's other sides with the learned potential PET-MAD and D3(BJ) (71 atoms): 1,088 s on 16 vCPUs (Intel Xeon).", "relaxations with a learned potential, and not DFT (71 atoms): 1 s on one shared H100.", "r²SCAN+rVV10 rough relaxation of a proposed saddle across its mode in the DFT code, with the learned potential PET-MAD choosing the steps, 4 runs (71 atoms): 198 to 306 s each on 16 vCPUs (AMD EPYC 9755).", "r²SCAN+rVV10 rough relaxation of a proposed minimum in the DFT code, with the learned potential PET-MAD choosing the steps, 3 runs (71 atoms): 166 to 257 s each on 16 vCPUs (AMD EPYC 9755).", "rev-vdW-DF2 single points on 5 structures in the DFT code, with a search for lower electronic states (71 atoms): 3,134 s on 16 vCPUs (AMD EPYC 9755).", "RPBE single points on 5 structures in the DFT code, with a search for lower electronic states (71 atoms): 2,823 s on 16 vCPUs (AMD EPYC 9755)."]}